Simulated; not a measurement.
{"formula": "BaSnV2O8", "space_group": "C2/m", "property": "spin–orbit splittings at the band edges", "method": {"name": "r²SCAN with spin–orbit coupling", "program": "dft", "known_error": "In our tests on 11 semiconductors with no atom heavier than tellurium, r²SCAN's split-off energies were typically 5% under the measured ones (in Carrier and Wei, arXiv:cond-mat/0403409), while its gaps are usually too narrow, and its spin splittings have had only one test against measurement (Sakano et al., arXiv:1205.3005)."}, "notes": ["The bands, and so the gap, were made self-consistent with spin–orbit coupling, with no atom moved.", "The crystal has an inversion, which with time reversal keeps every level twofold, so no band's spins are split.", "Coordinates of k are in the reciprocal axes of the conventional cell.", "The remaining notes are on the crystal's structure and ground state.", "In our tests on thirteen oxides of pentavalent V, the gap in r²SCAN was from 13% narrower than the measured one to 30% wider, and more often wider."], "values": {"r²SCAN_gap_without_the_coupling_eV": 3.67, "r²SCAN_gap_with_the_coupling_eV": 3.67, "valence_top_at": "zone-boundary point k = (0, 0, 0.5)", "conduction_bottom_at": "near k = (0.01, 0.62, 0.03)", "valence_spin_splitting_meV": 0, "valence_spin_splitting_coefficient_α_eV_Å": 0, "conduction_spin_splitting_meV": 0, "conduction_spin_splitting_coefficient_α_eV_Å": 0}, "structure": {"cell": {"a": 8.68, "b": 5.67, "c": 7.754, "beta": 93.83}, "sites": [["Ba", "2a", 0, 0, 0], ["Sn", "2c", 0, 0, 0.5], ["V", "4i", 0.3736, 0, 0.7109], ["O", "4i", 0.2324, 0, 0.55], ["O", "4i", 0.3087, 0, 0.9066], ["O", "8j", 0.0158, 0.2444, 0.3065]], "relaxed_in": "r²SCAN", "starting_structure": "a calculated one, made by putting other elements into a structure from the Materials Project or the Crystallography Open Database and relaxing it with the learned potential PET-OMat"}, "ground_state": {"method": "r²SCAN", "program": "dft", "energy_above_hull_meV_per_atom": 0, "magnetic_order": "none"}, "notes_on_the_results": {"notes": ["Without the coupling, neither edge is a threefold level that lies clear of the other bands, so no split-off energy is given."]}, "run_times": {"this_property": ["r²SCAN+SOC single point with band energies (12 atoms, 48 k-points, with a search for the band edges over many further k-points): 9 s on 16 vCPUs (AMD EPYC)."]}}